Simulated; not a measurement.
{"formula": "SrRh2Sb2", "space_group": "C2/m", "property": "optical response and colour of a metal", "method": {"name": "r²SCAN", "program": "dft", "known_error": "In our tests on 21 metals, its reflectance near 633 nm missed the measured one by 4 percentage points in the median, but by 19 to 28 in copper, TiN and AuAl₂, and in an earlier test by 38 in VN."}, "notes": ["The spectrum is that of independent particles, without local fields or spin–orbit coupling. The free electrons' damping isn't calculated, but taken as 0.1 eV. The transitions between bands are smeared by 0.1 eV, and their lifetimes, which would smooth peaks and dips, are left out.", "A reflectance is a flat surface's at normal incidence, and the colour is that of its mirror reflection in daylight. They and ε are means over polarisations. The film is free-standing and has that mean ε, and the sunlight is AM1.5G. The sphere is far smaller than the wavelength, and a value for a range is a mean over photon energy.", "The lowest plasmon is taken as the first energy at which ε₁ rises through zero with an ε₂ under 2, or under 5 if that zero is sharp. The strongest peak of energy loss can lie far higher. Over 8 eV ε₁ often grazes zero, so the plasmon can be many eV wide, and another zero could have counted. Its energy hasn't been tested against measurement."], "structure": {"cell": {"a": 6.078, "b": 7.132, "c": 5.969, "beta": 116.57}, "sites": [["Sr", "2a", 0, 0, 0], ["Rh", "4h", 0, 0.2125, 0.5], ["Sb", "4i", 0.384, 0, 0.7028]], "relaxed_in": "r²SCAN", "starting_structure": "a calculated one from the Alexandria database"}, "values": {"unscreened_plasma_energy_of_free_electrons_eV": 3.75, "least_unscreened_plasma_energy_over_polarisations_eV": 3.21, "polarisation_of_plasmon_and_onset": "in the direction in which the crystal conducts best", "lowest_plasmon_eV": 12.96, "interband_onset_eV": null, "reflectance_percent": {"450 nm": 42, "550 nm": 47, "633 nm": 48, "650 nm": 49}, "permittivity_at_633_nm": {"ε1": 1.2, "ε2": 16}, "interband_ε2": {"0.5 eV": 21, "0.75 eV": 22, "1 eV": 16, "1.25 eV": 14, "1.5 eV": 18, "2 eV": 15, "3 eV": 8.1, "5 eV": 6.7}, "colour_CIELAB": {"L*": 74, "a*": -1, "b*": 5, "C*": 5}, "sunlight_absorbed_by_an_opaque_piece_percent": 51, "daylight_through_a_10_nm_film_percent": 32, "width_of_hyperbolic_range_eV": 0.0, "absorption_of_a_small_sphere_in_water_um2_per_um3": {"400 to 700 nm": 20, "700 to 1350 nm": 7.2}, "mean_interband_ε2_from_800_to_2500_nm": 18}, "ground_state": {"method": "r²SCAN", "program": "dft", "energy_above_hull_meV_per_atom": 11, "magnetic_order": "none"}, "notes_on_the_results": {"notes": ["The free electrons' plasma energy is 3.75 eV (4.1 nearly perpendicular to the ab plane, 3.9 along b and 3.2 at 8° from a). The plasmon is given for light polarised in the direction in which the crystal conducts best. That polarisation's ε₁ first rises through zero at 1.58 eV, but with an ε₂ of 12 that is too damped to count as a plasmon. The lowest zero that is sharp, or has little loss, is the plasmon at 12.96 eV.", "Up to 8 eV, the mean ε₂ of the transitions between bands has a local peak of 18 at 1.6 eV. For light polarised in the direction in which the crystal conducts best, the ε₂ of the transitions between bands is already over 1 at 0.3 eV, the lowest energy that is looked at, so no onset is given. A clear window, in which it stays under 1 just above the plasmon, is looked for only where the plasmon lies under 5 eV.", "At 633 nm, by axis, ε is −5.2 + 18i along b, −0.39 + 13i at 7° from c and 9.0 + 16i nearly perpendicular to the bc plane. Depending on the polarisation, the reflectance runs from 38 to 58%, a contrast of 20 points.", "The absorption of a small sphere of it in water has no strong, clear peak between 0.5 and 5 eV, but rises to 55 μm² per μm³ by 5 eV. The sphere's plasmon needs ε₁ near −3.5 and a small ε₂.", "From 0.78 eV to 3.40 eV, ε₁ is negative for one polarisation and positive for another, and that is the widest of several such stretches. But to count as hyperbolic it has to be larger in size than ε₂ in both, and no such range is 0.05 eV wide. Within that stretch it comes nearest at 0.97 eV, where ε is −11 + 19i nearly perpendicular to the ab plane and 6.4 + 11i at 7° from a.", "The remaining notes are on the crystal's structure and ground state.", "The crystal lies 11 meV per atom above another structure of this formula, one from OQMD in space group P4/nmm."]}, "run_times": {"this_property": ["r²SCAN single point with independent-particle optics (5 atoms, 504 k-points, 252-point k-mesh for the optics, 87 bands, k·p interpolation between the k-points): 95 s on 4 vCPUs (AMD EPYC)."]}}